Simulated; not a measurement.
{"formula": "LaRuSi3", "space_group": "I4mm", "property": "surface energy and work function", "of": {"face": "(0 0 1)", "terminations": ["La, with Si at 0.80 Å beneath it as cut", "Ru, with 2 Si at 1.05 Å beneath it as cut"]}, "method": {"name": "r²SCAN on a slab", "program": "dft", "known_error": "In our r²SCAN tests, work functions were 0.2 eV too low on average and up to 0.7 (37 faces of 16 crystals), and five elements' mean surface energies within 21% of measurement; compounds' are untested."}, "notes": ["The surface stress is rough: in our test on one face of a metal, it went from 0.8 to 1.9 N/m with the mesh and the thickness.", "The cut breaks 22.0 La–Ru (3.40 Å), 22.0 La–Si (3.37 Å) and 5.5 Ru–Si (2.37 Å) bonds per nm², for the two new faces together.", "The slab's two sides differ, so its energy and stress are their means, and any pair of numbers is in the order of the terminations.", "The slab is bare and stoichiometric. A learned potential (PET-OMat) chose its cut and starting positions, from which r²SCAN relaxed it, with its middle held. A reconstruction may have been missed, and no other thickness was tried."], "caution": "Some of these results are doubtful; see the notes after them.", "structure": {"cell": {"a": 4.262, "c": 9.977}, "sites": [["La", "2a", 0, 0, 0], ["Ru", "2a", 0, 0, 0.3431], ["Si", "2a", 0, 0, 0.5803], ["Si", "4b", 0, 0.5, 0.2382]], "relaxed_in": "r²SCAN", "starting_structure": "a calculated one from the Materials Project", "slab": {"atoms": 15, "thickness_A": 15.0, "surface_cell": {"a": 4.26, "b": 4.26, "gamma": 90.0}}}, "values": {"mean_surface_energy_J_per_m2": 1.71, "work_function_eV": [2.62, 4.24], "mean_tensile_surface_stress_averaged_over_directions_N_per_m": 1.8, "outer_atoms_move_out_from_slab_middle_A": [{"La": -0.16}, {"Ru": -0.02}]}, "ground_state": {"method": "r²SCAN", "program": "dft", "energy_above_hull_meV_per_atom": 4, "magnetic_order": "none"}, "notes_on_the_results": {"notes": ["The final run leaves forces of up to 0.24 eV/Å, so the slab isn't fully relaxed."]}, "run_times": {"this_property": ["The learned potential PET-OMat, first guess at the structure, which DFT may not use (5 atoms): 8 s on 4 vCPUs (AMD EPYC).", "The learned potential PET-OMat, screening and relaxations of candidate slabs, 3 runs (at most 112 atoms): from 34 s (1 face) to 3.1 min (12 faces) on 16 vCPUs (AMD EPYC), summing to 4.5 min.", "r²SCAN relaxation in a fixed cell, 4 runs (cell with vacuum, 5 steps): from 12 s (15 atoms, 81 k-points) to 77 s (40 atoms, 35 k-points) on 16 vCPUs (AMD EPYC), summing to 2.8 min.", "r²SCAN single point, 5 runs: from 22 s (5 atoms, 2,418 k-points) to 1.7 min (40 atoms, 70 k-points, cell with vacuum) on 16 vCPUs (AMD EPYC), summing to 4.0 min.", "r²SCAN single point, 3 runs: from 17 s (5 atoms, 13×13×13 k-mesh) to 52 s (5 atoms, 2,873 k-points) on 4 vCPUs (AMD EPYC), summing to 1.8 min.", "Together these used 3.2 vCPU-hours.", "These runs were for 4 cuts of its faces together."]}}